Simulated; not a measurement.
{"formula": "Si", "crystal": "Si", "space_group": "Fd-3m", "property": "how much a point defect lowers the lattice thermal conductivity", "of": {"defect": "Sc on Si's site", "site": "8a (0.125, 0.125, 0.125)", "charge": -1, "unpaired_electrons": 0, "guest's_distance_from_that_site_in_r²SCAN_Å": 0.0, "masses_amu": {"Sc": 45.0, "Si": 28.1}, "1e20_per_cm3_as_percent_of_the_atoms": 0.2}, "series": ["Defects on Si's site in Si, at a charge of −1, as scatterers of heat", "Sc on Si's site in Si, at each charge, as a scatterer of heat", "Sc on Si's site in different crystals, at a charge of −1, as a scatterer of heat"], "method": {"programs": "VASP 6.6.1 for the forces, phono3py 4.13 for three-phonon scattering and the Boltzmann equation, FourPhonon 1.3 for four-phonon scattering, and our own scripts for the sum over the three lowest branches, isotope scattering (by Tamura's formula), relaxations, force constants and T-matrix", "steps": ["The defect's spin and starting structure were taken from a separate search of ours in VASP, among several structures.", "It was relaxed in r²SCAN in supercells of 64 and 216 sites, and from r²SCAN's structure in HSE06 and in PBEsol in 64, each at that method's own lattice constants, in a uniform background charge. Since one k-point can distort a defect in the small supercell, r²SCAN relaxed it there with 4 symmetric ones, and the force that one alone then leaves was taken out of the other two methods' relaxations. Its distances and stretching constants are given for the large supercell in r²SCAN, and for the small one in the other two.", "In each of those, force constants were calculated for the guest and its first neighbours, and for any far-moved or spin-bearing atoms and their neighbours, by moves of ±0.02 Å, with symmetry used for equivalent atoms. In r²SCAN's small supercell that was done for the nearest 17 atoms, out to about the second neighbours, and every method takes the outer ones' part from there. HSE06 and PBEsol take the change from the small supercell to the large one from r²SCAN. Further out, to about 11 Å, the change in the force constants comes from the defect's strain and the pure crystal's third-order constants.", "Each phonon's rate of scattering is the T-matrix's, which holds to all orders for one defect in an endless crystal (after Mingo and others, 2010). It's averaged over the defect's orientations, multiplied by the concentration, and added to the phonon's other rates. A rate that is given for a frequency is a weighted mean over the phonons within about 12% of it, each scaled to it as the fourth power (or within about 20% and as the square, for the pure crystal's). So near a sharp resonance it can be far from the rate at that very frequency. Mass and bonds interfere, so their separate parts don't add up to the whole. A resonance here is a frequency at which one scattering channel's phase shift rises through an odd multiple of π/2, where that channel scatters as strongly as it can. It may be sharp or very broad, and is counted only if the shift goes on by at least 0.1π before it falls back. The shifts are found with the crystal's spectrum smoothed over about 0.2% of its highest frequency, so a resonance that needs a sharper feature of that spectrum, such as a flat band's edge, isn't counted. In 200 tests on coarser grids of frequencies and wavevectors, 96% gave the same result within 3%. In the others the lowest resonance moved by up to 60%, or was found on only one grid.", "The pure crystal was relaxed in each method, at 0 K and with no thermal expansion. HSE06's was relaxed in r²SCAN with the hybrid's change in the forces and stress added, as found in a supercell of 64 atoms.", "Its harmonic force constants come from moving each atom by ±0.02 Å, in r²SCAN in a supercell of 216 atoms. HSE06's and PBEsol's are those, plus the method's own difference from r²SCAN in 64 atoms. Each supercell has one k-point, away from Γ, and a cutoff of 420 eV.", "Its third- and fourth-order constants were fitted to the forces in small, randomly shaken supercells, in r²SCAN and in PBEsol. HSE06 has no fit of its own. It takes r²SCAN's, with the third order multiplied by 1.02, the ratio of the two methods' cubic forces in one shaken supercell.", "The conductivity is the lattice's alone, with three-phonon, four-phonon and natural isotope scattering, and is a mean over directions unless one is named. Relaxation times were summed over a mesh of 29,791 wavevectors, except in the three lowest branches, which our own script summed over 6,000 distinct ones that crowd towards Γ. There the three- and four-phonon rates are interpolated, with the three-phonon ones near Γ calculated on meshes two and four times as fine. For longer waves than were calculated, both are taken to fall as the square of the frequency. What the full solution of the Boltzmann equation adds to the relaxation times' result was taken from a mesh of 9,261 wavevectors, and the tunnelling between branches was added."], "known_error": "This method missed our pass mark against measurements at 300 K. For 11 impurities that give few free carriers, r²SCAN's added thermal resistivity is typically off by a factor of 1.6, either way, where the mark was 1.5. The worst three are off by 2.5 to 3, and the conductivity itself typically by 22%. Of 21 pairs of their samples that differ clearly, 15 are in the right order. A twelfth impurity gave no result. It's much worse for dopants that give free carriers. For five in Si, 3C-SiC and GaN, the measured added resistivity is typically four times r²SCAN's, and can be far more, probably because the carriers' own scattering is left out. So these values aren't those of a crystal with that many free carriers. The change in the force constants is cut off beyond the nearest atoms, in every method alike. Against r²SCAN's own forces for a frozen sound wave, on ten dopants, that put the bonds' part of the scattering off by about 10% in the middle of the acoustic band, and by a typical factor of 1.5 (2.7 at worst) at the lowest frequencies tested, either way. Against published calculations of 12 defects, r²SCAN's added resistivity is within 40% for nine. For three shallow dopants it's about two to four times smaller than theirs, which we haven't explained."}, "results": {"r²SCAN": {"mean_conductivity_at_300_K_without_free_carriers_W_per_m_K": {"pure": 159, "1e17 per cm³": 158, "1e18 per cm³": 152, "1e19 per cm³": 122, "1e20 per cm³": 63.0, "1e21 per cm³": 20.2}, "defects_per_cm3_that_lower_it_by": {"a tenth": 2.8e+18, "half": 5.4e+19}, "with_1e20_defects_per_cm3": {"fall_at_300_K_percent": 60, "added_thermal_resistivity_at_300_K_m_K_per_kW": 9.6, "conductivity_at_300_K_with_part_of_the_scattering_W_per_m_K": {"the change of mass alone": 137, "the change of the bonds alone": 66.5}, "other_conductivities_W_per_m_K": {"at 200 K": {"pure": 285, "with_defects": 86.6}, "at 400 K": {"pure": 110, "with_defects": 50.9}, "at 600 K": {"pure": 67.1, "with_defects": 37.0}, "with boundaries that limit free paths to 20 nm, at 300 K": {"pure": 17.9, "with_defects": 12.6}, "with boundaries that limit free paths to 100 nm, at 300 K": {"pure": 46.2, "with_defects": 23.2}, "with boundaries that limit free paths to 1000 nm, at 300 K": {"pure": 95.0, "with_defects": 35.1}}, "below_which_half_of_the_heat_is_carried_by_relaxation_times_at_300_K": {"frequency_THz": {"pure": 3.1}, "free_path_nm": {"pure": 370}}, "mean_scattering_rates_of_phonons_at_300_K_per_ns": {"1 THz": {"by_the_defects": 0.53, "by_their_mass_alone": 0.0098, "by_their_bonds_alone": 0.5, "in_the_pure_crystal": 0.95}, "1.5 THz": {"by_the_defects": 3.7, "by_their_mass_alone": 0.055, "by_their_bonds_alone": 3.1, "in_the_pure_crystal": 2.5}, "2 THz": {"by_the_defects": 64, "by_their_mass_alone": 0.21, "by_their_bonds_alone": 18, "in_the_pure_crystal": 5.5}, "3 THz": {"by_the_defects": 110, "by_their_mass_alone": 2.2, "by_their_bonds_alone": 120, "in_the_pure_crystal": 14}, "4 THz": {"by_the_defects": 220, "by_their_mass_alone": 15, "by_their_bonds_alone": 220, "in_the_pure_crystal": 41}, "6 THz": {"by_the_defects": 130, "by_their_mass_alone": 12, "by_their_bonds_alone": 130, "in_the_pure_crystal": 53}}}, "lowest_resonance": {"frequency_THz": 2.3}, "the_guest's_neighbours": [{"to": "4 Si", "distance_Å": 2.6, "stretching_constant_eV_per_Å2": 7.5}], "Si's_neighbours_in_the_pure_crystal": [{"to": "4 Si", "distance_Å": 2.36, "stretching_constant_eV_per_Å2": 7.8}], "principal_stiffnesses_against_moving_that_atom_alone_eV_per_Å2": {"Sc": [9.9, 9.9, 9.9], "Si in the pure crystal": [13.8, 13.8, 13.8]}}, "HSE06": {"mean_conductivity_at_300_K_without_free_carriers_W_per_m_K": {"pure": 167, "1e17 per cm³": 166, "1e18 per cm³": 159, "1e19 per cm³": 127, "1e20 per cm³": 65.2, "1e21 per cm³": 20.7}, "defects_per_cm3_that_lower_it_by": {"a tenth": 2.6e+18, "half": 5.1e+19}, "with_1e20_defects_per_cm3": {"fall_at_300_K_percent": 61, "added_thermal_resistivity_at_300_K_m_K_per_kW": 9.4, "conductivity_at_300_K_with_part_of_the_scattering_W_per_m_K": {"the change of mass alone": 144, "the change of the bonds alone": 68.8}, "other_conductivities_W_per_m_K": {"at 200 K": {"pure": 302, "with_defects": 89.5}, "at 400 K": {"pure": 116, "with_defects": 52.8}, "at 600 K": {"pure": 70.9, "with_defects": 38.6}, "with boundaries that limit free paths to 20 nm, at 300 K": {"pure": 18.1, "with_defects": 12.7}, "with boundaries that limit free paths to 100 nm, at 300 K": {"pure": 46.6, "with_defects": 23.4}, "with boundaries that limit free paths to 1000 nm, at 300 K": {"pure": 97.0, "with_defects": 35.5}}, "below_which_half_of_the_heat_is_carried_by_relaxation_times_at_300_K": {"frequency_THz": {"pure": 3.0}, "free_path_nm": {"pure": 440}}, "mean_scattering_rates_of_phonons_at_300_K_per_ns": {"1 THz": {"by_the_defects": 0.54, "by_their_mass_alone": 0.0097, "by_their_bonds_alone": 0.51, "in_the_pure_crystal": 0.88}, "1.5 THz": {"by_the_defects": 3.8, "by_their_mass_alone": 0.054, "by_their_bonds_alone": 3.2, "in_the_pure_crystal": 2.3}, "2 THz": {"by_the_defects": 71, "by_their_mass_alone": 0.2, "by_their_bonds_alone": 19, "in_the_pure_crystal": 5.0}, "3 THz": {"by_the_defects": 120, "by_their_mass_alone": 2.2, "by_their_bonds_alone": 130, "in_the_pure_crystal": 13}, "4 THz": {"by_the_defects": 220, "by_their_mass_alone": 15, "by_their_bonds_alone": 220, "in_the_pure_crystal": 39}, "6 THz": {"by_the_defects": 130, "by_their_mass_alone": 12, "by_their_bonds_alone": 130, "in_the_pure_crystal": 56}}}, "lowest_resonance": {"frequency_THz": 2.3}, "the_guest's_neighbours": [{"to": "4 Si", "distance_Å": 2.58, "stretching_constant_eV_per_Å2": 8.0}], "Si's_neighbours_in_the_pure_crystal": [{"to": "4 Si", "distance_Å": 2.35, "stretching_constant_eV_per_Å2": 8.1}], "principal_stiffnesses_against_moving_that_atom_alone_eV_per_Å2": {"Sc": [10.2, 10.2, 10.2], "Si in the pure crystal": [14.3, 14.3, 14.3]}}, "PBEsol": {"mean_conductivity_at_300_K_without_free_carriers_W_per_m_K": {"pure": 127, "1e17 per cm³": 126, "1e18 per cm³": 120, "1e19 per cm³": 95.0, "1e20 per cm³": 48.3, "1e21 per cm³": 15.7}, "defects_per_cm3_that_lower_it_by": {"a tenth": 2.2e+18, "half": 4.7e+19}, "with_1e20_defects_per_cm3": {"fall_at_300_K_percent": 62, "added_thermal_resistivity_at_300_K_m_K_per_kW": 13, "conductivity_at_300_K_with_part_of_the_scattering_W_per_m_K": {"the change of mass alone": 112, "the change of the bonds alone": 50.4}, "other_conductivities_W_per_m_K": {"at 200 K": {"pure": 231, "with_defects": 65.5}, "at 400 K": {"pure": 87.3, "with_defects": 39.1}, "at 600 K": {"pure": 52.9, "with_defects": 28.5}, "with boundaries that limit free paths to 20 nm, at 300 K": {"pure": 15.3, "with_defects": 10.9}, "with boundaries that limit free paths to 100 nm, at 300 K": {"pure": 36.2, "with_defects": 19.2}, "with boundaries that limit free paths to 1000 nm, at 300 K": {"pure": 73.1, "with_defects": 28.1}}, "below_which_half_of_the_heat_is_carried_by_relaxation_times_at_300_K": {"frequency_THz": {"pure": 2.6}, "free_path_nm": {"pure": 540}}, "mean_scattering_rates_of_phonons_at_300_K_per_ns": {"1 THz": {"by_the_defects": 1.2, "by_their_mass_alone": 0.012, "by_their_bonds_alone": 1.1, "in_the_pure_crystal": 1.1}, "1.5 THz": {"by_the_defects": 160, "by_their_mass_alone": 0.07, "by_their_bonds_alone": 14, "in_the_pure_crystal": 2.8}, "2 THz": {"by_the_defects": 28, "by_their_mass_alone": 0.28, "by_their_bonds_alone": 150, "in_the_pure_crystal": 6.3}, "3 THz": {"by_the_defects": 320, "by_their_mass_alone": 5.3, "by_their_bonds_alone": 310, "in_the_pure_crystal": 21}, "4 THz": {"by_the_defects": 160, "by_their_mass_alone": 17, "by_their_bonds_alone": 160, "in_the_pure_crystal": 66}, "6 THz": {"by_the_defects": 120, "by_their_mass_alone": 11, "by_their_bonds_alone": 110, "in_the_pure_crystal": 84}}}, "lowest_resonance": {"frequency_THz": 1.6}, "the_guest's_neighbours": [{"to": "4 Si", "distance_Å": 2.58, "stretching_constant_eV_per_Å2": 7.3}], "Si's_neighbours_in_the_pure_crystal": [{"to": "4 Si", "distance_Å": 2.35, "stretching_constant_eV_per_Å2": 7.7}], "principal_stiffnesses_against_moving_that_atom_alone_eV_per_Å2": {"Sc": [9.1, 9.1, 9.1], "Si in the pure crystal": [13.1, 13.1, 13.1]}}}, "agreement": "At 300 K, 1e20 of these defects per cm³ lower the mean conductivity by 60% in r²SCAN, 61% in HSE06 and 62% in PBEsol. So the methods roughly agree on the added resistivity, whose largest value is 1.37 times the smallest. Beside that of the Si that it replaces, the guest's mean stiffness is 28% lower in r²SCAN, 28% lower in HSE06 and 31% lower in PBEsol. In every method the change of the bonds alone scatters more than that of mass. The lowest resonance is at 2.3 THz in r²SCAN, 2.3 THz in HSE06 and 1.6 THz in PBEsol.", "structure": {"host": {"cell_in_Å": {"r²SCAN": {"a": 5.44}, "HSE06": {"a": 5.432}, "PBEsol": {"a": 5.436}}, "sites_in_r²SCAN": [["Si", "8a", 0.125, 0.125, 0.125]], "origin_choice": 2, "starting_structure": "a measured one from the Crystallography Open Database"}, "the_guest's_place_in_r²SCAN_as_fractions_of_the_cell": [0.125, 0.125, 0.125], "nearby_atoms_in_r²SCAN_in_Å_from_the_guest_with_x_along_a_and_y_in_the_plane_of_a_and_b": [["Sc", 0.0, 0.0, 0.0], ["Si", 1.5, -1.5, 1.5], ["Si", 1.5, 1.5, -1.5], ["Si", -1.5, 1.5, 1.5], ["Si", -1.5, -1.5, -1.5], ["Si", -0.01, 2.76, 2.76], ["Si", -0.01, -2.76, -2.76], ["Si", -2.76, -2.76, -0.01], ["Si", -2.76, 0.01, 2.76], ["Si", 2.76, 2.76, -0.01], ["Si", 2.76, 0.01, -2.76], ["Si", 0.01, 2.76, -2.76], ["Si", -2.76, -0.01, -2.76], ["Si", -2.76, 2.76, 0.01], ["Si", 0.01, -2.76, 2.76], ["Si", 2.76, -2.76, 0.01], ["Si", 2.76, -0.01, 2.76]]}, "notes": {"on all the methods": ["These values are for this defect alone, spread at random, with no clusters or precipitates. The higher concentrations may be far more than the crystal can dissolve.", "A charged defect comes with free carriers or with other defects that balance its charge, and their own scattering is left out, as is any heat that carriers conduct. For a shallow dopant, the free carriers can scatter more than the dopant does.", "Spin–orbit coupling is left out.", "In r²SCAN, the added resistivity at 1e20 per cm³ changes by 2.5% without the finest mesh of wavevectors, by relaxation times, and by 6.7% if the second neighbours' own force constants come from the strain alone.", "In the small supercell, one k-point leaves a force of up to 0.22 eV/Å in r²SCAN on the structure that was relaxed with several. So the defect feels its periodic images strongly there, and the other methods' differences from r²SCAN are less sure.", "The pure crystal's own force constants and scattering rates were calculated once beforehand, in 83 core-hours, which the runs below leave out.", "VASP prints its BRMIX warning once in a charged cell's first, rough run, since that starts from neutral atoms' density. That one is harmless."], "on r²SCAN": ["Left free, it lost some of the symmetry of r²SCAN's structure in the small supercell, but gained only 2 meV by that. The single k-point lacks that symmetry too and is the likely cause, so it was relaxed again with the symmetry held, and that is the structure used."], "on HSE06": ["Left free, it lost some of the symmetry of r²SCAN's structure in the small supercell, but gained under 1 meV by that. The single k-point lacks that symmetry too and is the likely cause, so it was relaxed again with the symmetry held, and that is the structure used."], "on PBEsol": ["The guest is held so loosely that it would move by 0.17 Å (root mean square) along its softest direction at 300 K, against 0.08 Å in the pure crystal. Harmonic force constants describe that poorly, so these values are rough.", "Left free, it lost some of the symmetry of r²SCAN's structure in the small supercell, but gained only 3 meV by that. The single k-point lacks that symmetry too and is the likely cause, so it was relaxed again with the symmetry held, and that is the structure used."]}, "run_times": ["r²SCAN relaxation in VASP, 3 runs (64 to 216 atoms): 341 to 849 s each on 32 vCPUs (AMD EPYC, Intel Xeon).", "r²SCAN relaxation in VASP (64 atoms): 39 s on 16 vCPUs (Intel Xeon).", "r²SCAN force constants in VASP (64 atoms): 390 s on 16 vCPUs (Intel Xeon).", "the change in the force constants, and the supercell's stability, 8 runs: 2 to 3 s each on 4 vCPUs (AMD EPYC).", "r²SCAN force constants in VASP, 2 runs (216 atoms): 789 to 1,224 s each on 32 vCPUs (AMD EPYC, Intel Xeon).", "the change in the force constants, matched between the supercells, 3 runs: 2 to 3 s each on 4 vCPUs (AMD EPYC).", "the T-matrix, and the Boltzmann equation in phono3py, 3 runs: 286 to 345 s each on 16 vCPUs (AMD EPYC, Intel Xeon).", "the scattering's phase shifts, for any resonances, 3 runs: 77 to 86 s each on 16 vCPUs (AMD EPYC).", "HSE06 relaxation in VASP, 2 runs (64 atoms): 238 to 298 s each on 16 vCPUs (AMD EPYC, Intel Xeon).", "HSE06 force constants in VASP (64 atoms): 998 s on 16 vCPUs (Intel Xeon).", "PBEsol relaxation in VASP, 2 runs (64 atoms): 32 to 56 s each on 16 vCPUs (Intel Xeon).", "PBEsol force constants in VASP (64 atoms): 194 s on 16 vCPUs (AMD EPYC)."]}